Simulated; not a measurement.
{"formula": "La4Ir2Ag", "space_group": "R-3m", "property": "Mössbauer parameters", "of": {"nucleus": "193Ir"}, "method": {"name": "r²SCAN+rVV10", "program": "dft", "known_error": "These runs use's own PAW data, which differ from the ground state's."}, "notes": ["Spin–orbit coupling is left out, which can move the gradients at and beside Ir. In our tests it moved some heavy elements' by next to nothing, and Bi's in Bi₂Se₃ by over half."], "caution": "The crystal's structure or ground state is in some doubt; see the notes after the results.", "structure": {"cell": {"a": 4.232, "c": 41.587}, "sites": [["La", "6c", 0, 0, 0.1236], ["La", "6c", 0, 0, 0.2825], ["Ir", "6c", 0, 0, 0.4217], ["Ag", "3a", 0, 0, 0]], "relaxed_in": "r²SCAN+rVV10", "starting_structure": "a calculated one from the Alexandria database"}, "values": {"sites": {"Ir": {"isomer_shift_mm_per_s": 3.79, "quadrupole_splitting_mm_per_s": -0.47, "Vzz_1e21_V_per_m2": -3.07, "asymmetry": 0, "Vzz_axis": "along c"}}}, "ground_state": {"method": "r²SCAN+rVV10", "program": "dft", "energy_above_hull_meV_per_atom": 67, "magnetic_order": "none"}, "notes_on_the_results": {"notes": ["The parameters are for atoms at rest. Velocities are for the γ ray of 73 keV. The splitting has the sign of eQVzz, for the ground level's tabulated quadrupole moment Q of +751 mb (Stone, IAEA, INDC(NDS)-0833, 2021).", "By Löwdin's projections in the DFT code, Ir's d orbitals hold 8.13 electrons, and dxy + dx²−y² − (dxz + dyz)/2 − dz² is −0.03, with z along the axis of Vzz. These counts move charge from anions to cations, so they compare only between sites with like neighbours, and to about 0.03 electron. A positive imbalance makes Vzz more positive, but uneven p orbitals, which aren't counted, often outweigh it.", "The isomer shift is against Ir metal, from the density at the nucleus by a straight line that is fitted to the measured shifts of 7 sites. So few sites make the known error itself unsure, and five of them are complex ions, which we calculated in salts of our own choice.", "The remaining notes are on the crystal's structure and ground state.", "Another structure of this formula, one built by analogy with a form of La₄Ir₂Tl, in space group Pnma, lies 57 meV per atom below the crystal."]}, "run_times": {"this_property": ["r²SCAN+rVV10 single point with electric field gradients (7 atoms, 2,000 k-points): 93 s on 4 vCPUs (Intel Xeon).", "r²SCAN+rVV10 single point with electric field gradients on a coarser k-mesh as a check (7 atoms, 1,024 k-points): 33 s on 4 vCPUs (Intel Xeon).", "r²SCAN+rVV10 single point (7 atoms, 432 k-points): 28 s on 4 vCPUs (Intel Xeon).", "Together these used 10 vCPU-minutes."]}}